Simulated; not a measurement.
{"material": "amorphous SiO₂/largely crystalline HfO₂ with an oxide layer of 75% Mo and 25% Tc", "family": "dipole layers between amorphous silica and largely crystalline hafnia", "design": {"dopant": "Tc", "codopant": "Mo", "share": 75}, "added_cations_1e14_per_cm2": {"Mo": 5.44, "Tc": 1.81}, "method": "Learned potentials made this structure. NEP89 quenched the two films, and PET-MAD relaxed them, and then, with every mass set to 25 u, melted the middle of the stack at 5000 K, held it at 3200 K for 4.5 ps, cooled it to 1400 K in 9 ps and then to 100 K, and relaxed it. r²SCAN at 500 eV (PAW, Γ point, dipole correction) then relaxed it for up to 12 steps, towards 0.12 eV/Å. Atoms tagged 0 stayed where the potentials put them, and those tagged 2 moved as one body. The undoped stacks' and crystalline oxides' values were calculated beforehand in the DFT code, with the same PAW files. A threshold shift is the vacuum step of a blank, which is the same stack with a layer of HfO₂, less this stack's. In trials with Tc alone, no chain of bonds joined the silica to the hafnia in 8 of 11 cells. The shift of such a cell is that of two separate faces with the oxide between them, and not of a bonded gate stack.", "check_against_measurements": "This method missed its check: for six elements, differences between mean shifts were 0.32 V off, where 0.25 was allowed and predicting no change gives 0.44. That supports a large change's direction, and not its size. The other quantities are unchecked. No measured shift was compared for Mo. No measured shift was compared for Tc.", "limits": "There is no silicon channel, gate metal or fixed charge, and the layer was put at the interface by hand. The potentials have no explicit long-range electrostatics. PET-MAD's energies favour large dipoles more than r²SCAN's do, so it probably exaggerates differences between layers. The slab's free faces can set its gap. The melt's height is fixed by an assumed volume for each oxide, which the added thickness mostly repeats.", "note": "This is one small glass. Its step scatters from glass to glass by 0.6 to 1.2 V, depending on the layer, so only the mean of many is a prediction. A state's shares are as the DFT code divides it among the atoms, and another division would give other shares.", "zero_of_the_shifts": "The blank only adds HfO₂ to HfO₂, which should shift nothing, yet its vacuum step lies 0.26 ± 0.05 V from that of the stack with no layer, for an unknown cause. So the zero of these shifts is unsure by about that much, and those from the blank were mostly more negative than the measured ones.", "r2SCAN": {"vacuum_step_hafnia_less_silica_eV": -0.859, "slab_gap_eV": 2.452, "highest_filled_state_shares": {"O": 0.95, "Si": 0.0, "Hf": 0.05, "Mo": 0.0, "Tc": 0.0}, "lowest_empty_state_shares": {"O": 0.45, "Si": 0.0, "Hf": 0.01, "Mo": 0.34, "Tc": 0.21}, "threshold_shift_V": -1.003, "largest_force_left_eV_per_angstrom": 0.086, "dopants": {"Mo": {"effective_coordination_number": 3.55, "oxygen_bond_angstrom": 1.767, "share_of_its_oxygens_on_Si": 0.05, "share_of_its_oxygens_on_Hf": 0.35}, "Tc": {"effective_coordination_number": 3.83, "oxygen_bond_angstrom": 1.707, "share_of_its_oxygens_on_Si": 0.12, "share_of_its_oxygens_on_Hf": 0.12}}, "Si_O_Si_bridges": 47, "oxygens_on_one_Si": 2, "O_O_bonds": 0}, "structure_from_the_learned_potentials": {"cell_angstrom": [10.5, 10.5, 31.0], "elements": "O O O O Si O Si O O O O O Si O O Si Si Si O Si Si O O O Si O Si O O Si O O O Si O O O O O Si Si O O Si O O O O O Si Si O O O O O O Si Si O Si O O O Si Si O O Si O O Si O Hf Hf O O O O O O O O O O O O Hf O O Hf Hf O O O Hf Hf O O Hf O Hf Hf O Hf Hf Hf Hf O O Hf O Hf O O O O O O O O O O Hf O O O O Hf Hf Hf Hf O O O O Hf O Hf O O Hf O O Mo O O O O Mo O O O Tc O O O O O O O O O Mo O O Mo Tc O O Mo Mo O O O O O", "tags": "010011110010000101000110111100010010000011101100100010111111000110101101212112222211122112221222111211121121112222121111211121222112122222212111111111111111111111111111111111111", "positions_angstrom": [[7.958, 3.794, 7.573], [6.093, 8.482, 9.972], [5.118, 6.359, 5.273], [9.864, 5.05, 6.022], [2.867, 9.767, 9.418], [1.08, 2.92, 9.926], [3.51, 4.775, 10.671], [6.212, 10.125, 11.952], [9.252, 0.925, 7.724], [0.346, 1.408, 5.591], [4.874, 4.343, 11.436], [6.62, 9.999, 7.587], [1.799, 3.466, 8.535], [5.679, 4.941, 7.362], [5.818, 0.955, 5.414], [0.233, 7.666, 11.91], [1.825, 1.175, 6.269], [5.983, 8.546, 11.608], [1.164, 7.209, 6.48], [4.845, 2.131, 5.965], [5.746, 4.946, 5.729], [6.51, 3.691, 9.621], [6.63, 2.299, 11.769], [1.703, 10.051, 6.274], [1.738, 1.736, 10.864], [4.593, 7.955, 12.224], [8.088, 6.389, 11.696], [7.434, 4.896, 11.858], [5.318, 7.782, 7.603], [0.31, 5.913, 7.054], [3.46, 8.271, 5.928], [3.04, 1.962, 11.837], [8.858, 8.914, 8.753], [5.643, 9.071, 8.536], [2.796, 8.959, 10.776], [2.117, 8.838, 8.353], [7.311, 4.863, 5.264], [4.976, 3.59, 5.213], [1.847, 2.175, 7.557], [2.095, 8.552, 6.755], [9.386, 7.489, 9.306], [10.379, 9.178, 12.396], [7.564, 0.608, 9.866], [9.296, 1.217, 6.095], [9.569, 6.607, 12.391], [3.216, 4.003, 9.264], [4.357, 10.012, 8.854], [9.771, 6.56, 8.079], [8.262, 6.648, 10.104], [6.4, 3.652, 8.046], [5.002, 7.804, 6.003], [8.697, 2.614, 5.519], [0.167, 7.671, 10.284], [8.28, 0.032, 5.545], [10.05, 0.125, 10.136], [8.611, 0.638, 12.292], [3.457, 6.386, 10.497], [8.866, 0.028, 9.034], [7.219, 0.813, 11.469], [1.76, 7.254, 12.355], [6.719, 10.214, 5.95], [3.318, 1.574, 5.691], [5.481, 2.404, 7.475], [0.699, 1.233, 12.037], [10.044, 0.128, 11.76], [8.514, 4.124, 6.076], [2.193, 0.673, 9.734], [6.064, 8.851, 5.325], [6.392, 3.807, 11.214], [7.123, 7.578, 12.236], [1.253, 4.799, 7.786], [3.158, 7.613, 11.538], [6.229, 2.418, 23.964], [8.724, 9.47, 21.618], [7.694, 2.416, 25.356], [6.064, 7.569, 18.216], [9.925, 5.914, 20.079], [0.976, 5.918, 23.967], [0.976, 9.423, 23.963], [0.979, 2.421, 23.973], [8.952, 9.431, 23.766], [3.74, 7.672, 25.722], [4.848, 4.303, 22.117], [8.455, 4.195, 18.101], [4.74, 1.076, 14.064], [6.546, 4.164, 25.786], [3.703, 9.432, 23.767], [0.785, 0.757, 20.265], [0.848, 4.83, 14.226], [3.738, 4.17, 25.733], [5.116, 7.666, 24.257], [7.699, 5.915, 25.355], [3.414, 2.318, 17.436], [1.301, 7.671, 25.775], [8.954, 2.419, 23.774], [5.11, 0.668, 24.256], [0.921, 4.106, 20.481], [7.75, 9.696, 17.142], [7.586, 7.729, 21.907], [10.36, 0.671, 24.258], [4.829, 0.61, 22.117], [6.158, 7.746, 20.425], [3.505, 9.398, 21.627], [6.552, 7.666, 25.782], [3.418, 5.916, 21.651], [6.083, 0.649, 20.357], [7.699, 9.42, 25.352], [3.426, 2.356, 21.655], [2.37, 4.131, 21.972], [3.343, 6.012, 14.19], [2.448, 5.918, 25.352], [6.226, 9.418, 23.967], [2.447, 2.42, 25.361], [8.986, 4.17, 25.73], [4.671, 5.908, 19.929], [1.294, 0.668, 25.785], [10.106, 4.182, 22.092], [2.312, 7.749, 21.857], [1.956, 5.88, 20.26], [10.183, 9.437, 20.211], [8.986, 0.668, 25.731], [7.567, 4.145, 21.951], [1.05, 0.868, 18.163], [6.081, 4.213, 20.536], [6.543, 0.668, 25.781], [10.083, 0.711, 22.092], [3.736, 0.671, 25.729], [1.298, 4.172, 25.787], [10.364, 7.671, 24.254], [8.732, 2.442, 21.646], [0.803, 7.604, 20.457], [10.362, 4.168, 24.261], [2.073, 2.456, 20.136], [8.953, 5.921, 23.77], [8.99, 7.672, 25.723], [3.706, 5.916, 23.77], [2.447, 9.423, 25.351], [3.703, 2.423, 23.775], [5.111, 4.165, 24.261], [10.075, 7.613, 22.103], [6.227, 5.914, 23.97], [8.64, 5.932, 21.675], [7.176, 5.94, 20.218], [7.318, 2.668, 16.264], [2.166, 8.475, 17.794], [3.548, 7.404, 17.414], [0.66, 4.352, 18.371], [5.75, 4.092, 18.347], [7.552, 0.739, 21.77], [6.966, 2.789, 17.896], [2.793, 9.971, 13.236], [2.142, 9.132, 19.634], [3.134, 4.802, 17.553], [2.404, 4.742, 13.633], [7.387, 7.454, 15.691], [9.979, 5.686, 16.309], [0.9, 7.286, 18.315], [6.254, 1.199, 18.249], [10.073, 2.403, 20.158], [4.851, 9.458, 20.149], [5.338, 5.616, 16.286], [2.293, 0.518, 21.646], [7.338, 9.418, 20.061], [4.51, 5.726, 17.747], [2.325, 4.531, 11.806], [3.126, 3.306, 14.211], [3.133, 1.085, 13.584], [7.503, 8.046, 17.246], [4.859, 7.616, 22.048], [3.472, 10.119, 17.531], [2.456, 1.004, 17.036], [9.798, 5.388, 17.95], [7.408, 2.596, 19.944], [2.08, 1.148, 15.23], [1.387, 9.098, 16.42], [4.905, 2.417, 20.338], [8.82, 7.266, 18.095]]}, "structure_after_r2SCAN": {"cell_angstrom": [10.5, 10.5, 31.0], "elements": "O O O O Si O Si O O O O O Si O O Si Si Si O Si Si O O O Si O Si O O Si O O O Si O O O O O Si Si O O Si O O O O O Si Si O O O O O O Si Si O Si O O O Si Si O O Si O O Si O Hf Hf O O O O O O O O O O O O Hf O O Hf Hf O O O Hf Hf O O Hf O Hf Hf O Hf Hf Hf Hf O O Hf O Hf O O O O O O O O O O Hf O O O O Hf Hf Hf Hf O O O O Hf O Hf O O Hf O O Mo O O O O Mo O O O Tc O O O O O O O O O Mo O O Mo Tc O O Mo Mo O O O O O", "tags": "010011110010000101000110111100010010000011101100100010111111000110101101212112222211122112221222111211121121112222121111211121222112122222212111111111111111111111111111111111111", "positions_angstrom": [[7.958, 3.794, 7.573], [6.104, 8.491, 9.968], [5.118, 6.359, 5.273], [9.864, 5.05, 6.022], [2.865, 9.777, 9.414], [1.065, 2.926, 9.917], [3.514, 4.796, 10.656], [6.207, 10.144, 11.942], [9.252, 0.925, 7.724], [0.346, 1.408, 5.591], [4.87, 4.361, 11.426], [6.62, 9.999, 7.587], [1.799, 3.466, 8.535], [5.679, 4.941, 7.362], [5.818, 0.955, 5.414], [0.235, 7.673, 11.904], [1.825, 1.175, 6.269], [5.99, 8.564, 11.604], [1.164, 7.209, 6.48], [4.845, 2.131, 5.965], [5.746, 4.946, 5.729], [6.506, 3.701, 9.618], [6.634, 2.314, 11.761], [1.703, 10.051, 6.274], [1.738, 1.749, 10.854], [4.599, 7.961, 12.199], [8.089, 6.402, 11.699], [7.428, 4.915, 11.852], [5.318, 7.782, 7.603], [0.31, 5.913, 7.054], [3.46, 8.271, 5.928], [3.032, 2.022, 11.816], [8.858, 8.914, 8.753], [5.643, 9.071, 8.536], [2.783, 8.975, 10.774], [2.117, 8.838, 8.353], [7.311, 4.863, 5.264], [4.976, 3.59, 5.213], [1.847, 2.175, 7.557], [2.095, 8.552, 6.755], [9.389, 7.49, 9.306], [10.395, 9.186, 12.389], [7.572, 0.613, 9.865], [9.296, 1.217, 6.095], [9.572, 6.618, 12.385], [3.214, 4.003, 9.262], [4.357, 10.012, 8.854], [9.771, 6.56, 8.079], [8.265, 6.658, 10.108], [6.4, 3.652, 8.046], [5.002, 7.804, 6.003], [8.697, 2.614, 5.519], [0.172, 7.672, 10.279], [8.28, 0.032, 5.545], [10.06, 0.124, 10.131], [8.617, 0.645, 12.28], [3.463, 6.406, 10.464], [8.87, 0.028, 9.036], [7.221, 0.829, 11.466], [1.768, 7.252, 12.336], [6.719, 10.214, 5.95], [3.318, 1.574, 5.691], [5.481, 2.404, 7.475], [0.712, 1.234, 12.03], [10.052, 0.134, 11.755], [8.514, 4.124, 6.076], [2.204, 0.689, 9.728], [6.064, 8.851, 5.325], [6.391, 3.824, 11.212], [7.14, 7.607, 12.228], [1.253, 4.799, 7.786], [3.165, 7.626, 11.516], [6.033, 2.555, 23.874], [8.547, 9.61, 21.53], [7.498, 2.553, 25.267], [5.9, 7.756, 18.126], [9.745, 6.054, 19.974], [0.78, 6.056, 23.878], [0.78, 9.56, 23.874], [0.783, 2.558, 23.884], [8.756, 9.568, 23.677], [3.544, 7.809, 25.633], [4.663, 4.45, 22.02], [8.272, 4.368, 17.977], [4.731, 1.236, 14.084], [6.35, 4.301, 25.696], [3.507, 9.57, 23.678], [0.609, 0.9, 20.182], [0.784, 5.007, 14.171], [3.542, 4.307, 25.644], [4.92, 7.804, 24.168], [7.502, 6.052, 25.266], [3.225, 2.453, 17.395], [1.105, 7.808, 25.686], [8.758, 2.556, 23.685], [4.914, 0.806, 24.166], [0.747, 4.24, 20.397], [7.621, 9.853, 17.055], [7.398, 7.869, 21.82], [10.164, 0.808, 24.169], [4.639, 0.744, 22.027], [5.991, 7.89, 20.34], [3.32, 9.526, 21.544], [6.355, 7.803, 25.692], [3.234, 6.05, 21.563], [5.9, 0.774, 20.265], [7.502, 9.557, 25.263], [3.251, 2.488, 21.57], [2.185, 4.266, 21.884], [3.333, 6.081, 14.166], [2.252, 6.056, 25.263], [6.03, 9.555, 23.878], [2.251, 2.557, 25.272], [8.79, 4.307, 25.64], [4.492, 6.02, 19.804], [1.098, 0.805, 25.696], [9.916, 4.331, 21.996], [2.12, 7.883, 21.781], [1.783, 6.016, 20.17], [10.016, 9.572, 20.131], [8.789, 0.805, 25.642], [7.373, 4.276, 21.865], [0.866, 0.988, 18.074], [5.902, 4.349, 20.444], [6.347, 0.806, 25.692], [9.899, 0.852, 21.997], [3.54, 0.808, 25.64], [1.102, 4.309, 25.698], [10.167, 7.808, 24.164], [8.552, 2.584, 21.555], [0.626, 7.74, 20.372], [10.166, 4.305, 24.172], [1.902, 2.59, 20.054], [8.757, 6.058, 23.68], [8.794, 7.809, 25.634], [3.51, 6.053, 23.68], [2.251, 9.56, 25.262], [3.507, 2.56, 23.686], [4.914, 4.302, 24.172], [9.885, 7.741, 22.004], [6.031, 6.051, 23.881], [8.455, 6.068, 21.587], [7.001, 6.078, 20.125], [7.164, 2.746, 16.196], [2.002, 8.6, 17.718], [3.386, 7.519, 17.388], [0.489, 4.488, 18.28], [5.556, 4.194, 18.255], [7.369, 0.884, 21.668], [6.806, 2.914, 17.821], [2.891, 10.036, 13.209], [1.986, 9.249, 19.554], [2.988, 4.94, 17.301], [2.346, 4.849, 13.608], [7.187, 7.622, 15.593], [9.845, 5.858, 16.235], [0.718, 7.431, 18.226], [6.071, 1.332, 18.18], [9.902, 2.541, 20.067], [4.68, 9.591, 20.07], [5.275, 5.782, 16.255], [2.112, 0.645, 21.552], [7.176, 9.55, 19.968], [4.352, 5.835, 17.663], [2.311, 4.582, 11.784], [2.996, 3.387, 14.194], [3.134, 1.164, 13.574], [7.331, 8.21, 17.145], [4.671, 7.738, 21.946], [3.314, 10.256, 17.509], [2.3, 1.118, 16.986], [9.634, 5.531, 17.867], [7.265, 2.76, 19.835], [2.014, 1.215, 15.153], [1.285, 9.218, 16.308], [4.741, 2.551, 20.266], [8.636, 7.406, 17.984]]}, "run_times": ["melt and quench of 2 cells with the learned potential PET-MAD, 64 runs (177 atoms): 2,484 to 8,202 s each on 4 vCPUs (AMD EPYC, Intel Xeon).", "r²SCAN relaxation, 128 runs (177 atoms): 149 to 1,150 s each on 16 vCPUs (AMD EPYC, Intel Xeon).", "HSE06 single point, 4 runs (177 atoms): 838 to 1,922 s each on 16 vCPUs (AMD EPYC, Intel Xeon)."]}